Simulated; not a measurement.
{"material": "amorphous SiO₂/largely crystalline HfO₂ with an oxide layer of 75% Sc and 25% Ag", "family": "dipole layers between amorphous silica and largely crystalline hafnia", "design": {"dopant": "Sc", "codopant": "Ag", "share": 25}, "added_cations_1e14_per_cm2": {"Ag": 1.81, "Sc": 5.44}, "method": "Learned potentials made this structure. NEP89 quenched the two films, and PET-MAD relaxed them, and then, with every mass set to 25 u, melted the middle of the stack at 5000 K, held it at 3200 K for 4.5 ps, cooled it to 1400 K in 9 ps and then to 100 K, and relaxed it. r²SCAN at 500 eV (PAW, Γ point, dipole correction) then relaxed it for up to 12 steps, towards 0.12 eV/Å. Atoms tagged 0 stayed where the potentials put them, and those tagged 2 moved as one body. The undoped stacks' and crystalline oxides' values were calculated beforehand in the DFT code, with the same PAW files. A threshold shift is the vacuum step of a blank, which is the same stack with a layer of HfO₂, less this stack's.", "check_against_measurements": "This method missed its check: for six elements, differences between mean shifts were 0.32 V off, where 0.25 was allowed and predicting no change gives 0.44. That supports a large change's direction, and not its size. The other quantities are unchecked. No measured shift was compared for Ag. Measured with Sc alone, in other stacks: −0.05 V for a whole film of its oxide, with fixed charge taken out (Adachi et al., ECS Transactions 11(4), 157, 2007).", "limits": "There is no silicon channel, gate metal or fixed charge, and the layer was put at the interface by hand. The potentials have no explicit long-range electrostatics. PET-MAD's energies favour large dipoles more than r²SCAN's do, so it probably exaggerates differences between layers. The slab's free faces can set its gap. The melt's height is fixed by an assumed volume for each oxide, which the added thickness mostly repeats.", "note": "This is one small glass. Its step scatters from glass to glass by 0.6 to 1.2 V, depending on the layer, so only the mean of many is a prediction. A state's shares are as the DFT code divides it among the atoms, and another division would give other shares.", "zero_of_the_shifts": "The blank only adds HfO₂ to HfO₂, which should shift nothing, yet its vacuum step lies 0.26 ± 0.05 V from that of the stack with no layer, for an unknown cause. So the zero of these shifts is unsure by about that much, and those from the blank were mostly more negative than the measured ones.", "threshold_shift_of_all_cells_V": {"mean": -0.388, "standard_error": 0.074, "cells": 125, "mean_from_the_stack_with_no_layer": -0.122}, "r2SCAN": {"vacuum_step_hafnia_less_silica_eV": -0.427, "slab_gap_eV": 3.637, "highest_filled_state_shares": {"O": 0.5, "Si": 0.01, "Hf": 0.02, "Sc": 0.01, "Ag": 0.47}, "lowest_empty_state_shares": {"O": 0.49, "Si": 0.09, "Hf": 0.01, "Sc": 0.06, "Ag": 0.35}, "threshold_shift_V": -0.99, "largest_force_left_eV_per_angstrom": 0.092, "dopants": {"Ag": {"effective_coordination_number": 3.09, "oxygen_bond_angstrom": 2.314, "share_of_its_oxygens_on_Si": 0.88, "share_of_its_oxygens_on_Hf": 0.12}, "Sc": {"effective_coordination_number": 4.84, "oxygen_bond_angstrom": 2.063, "share_of_its_oxygens_on_Si": 0.57, "share_of_its_oxygens_on_Hf": 0.52}}, "Si_O_Si_bridges": 42, "oxygens_on_one_Si": 12, "O_O_bonds": 0}, "structure_from_the_learned_potentials": {"cell_angstrom": [10.5, 10.5, 29.0], "elements": "O O O O O O Si O O O O O Si Si O O Si O O Si O O Si Si O O O Si O Si Si O O O O O Si O O O Si O O Si Si Si O Si Si Si Si Si O O Si Si O O O O O Si O O Si O O O O O O O Hf O Hf Hf O Hf Hf Hf O Hf O O O O O O O Hf Hf O Hf Hf O O O O Hf O O O Hf O O O O Hf O O O O O Hf O O O Hf Hf Hf O Hf O O O Hf Hf O O O O O O O O O O Hf Hf O O O Hf O Sc Ag O O O Sc O O Sc Ag O O Sc Sc Sc O O O", "tags": "110111010000111101000011111101010110011010100010111110011111100110000001211121212222122121212111212211212112111221112111122221221122122221211122111111111111111111", "positions_angstrom": [[9.187, 3.805, 11.977], [10.282, 9.886, 17.991], [5.738, 10.232, 6.438], [2.751, 5.341, 13.492], [2.26, 3.611, 15.496], [4.962, 1.802, 10.222], [6.43, 6.566, 7.666], [0.243, 4.68, 13.902], [1.25, 0.537, 7.551], [0.655, 1.933, 5.43], [3.642, 8.702, 6.876], [6.142, 5.999, 9.188], [4.707, 2.411, 13.57], [5.101, 6.804, 10.181], [10.1, 1.227, 9.197], [6.84, 10.424, 10.959], [0.728, 7.141, 8.067], [2.315, 1.929, 9.524], [9.621, 7.134, 5.52], [8.644, 1.46, 8.405], [10.139, 5.967, 7.824], [3.02, 0.403, 5.758], [4.328, 5.304, 12.902], [0.181, 0.404, 12.266], [5.408, 5.881, 13.894], [9.323, 1.212, 11.917], [8.642, 8.578, 10.156], [1.7, 4.881, 14.741], [0.461, 9.756, 5.325], [7.294, 8.87, 11.052], [0.999, 1.764, 8.587], [4.416, 5.979, 11.396], [2.16, 6.698, 7.414], [0.707, 7.521, 9.656], [7.004, 2.406, 11.873], [4.944, 6.432, 6.951], [1.363, 0.512, 5.934], [8.111, 2.418, 9.662], [0.278, 9.562, 11.358], [7.773, 0.113, 8.179], [3.638, 0.947, 9.729], [8.379, 9.39, 6.008], [3.221, 1.852, 13.864], [7.14, 9.61, 7.065], [4.124, 10.233, 6.815], [3.674, 7.267, 7.586], [5.163, 1.035, 12.714], [10.28, 2.947, 6.415], [10.172, 8.223, 10.684], [8.89, 7.42, 13.07], [1.454, 10.045, 15.014], [8.506, 2.484, 11.287], [8.364, 5.926, 13.452], [0.056, 8.493, 7.471], [9.87, 8.713, 6.018], [6.014, 1.258, 11.32], [2.849, 9.587, 14.247], [9.973, 7.159, 11.894], [5.368, 2.604, 15.011], [9.485, 8.151, 14.352], [1.489, 1.264, 11.985], [9.252, 5.818, 6.468], [8.962, 2.128, 6.953], [5.967, 8.039, 10.739], [9.141, 4.456, 13.525], [9.746, 4.379, 5.824], [3.961, 7.389, 9.182], [6.796, 8.162, 7.729], [7.65, 5.815, 6.873], [4.055, 0.388, 8.309], [0.745, 3.134, 7.731], [3.46, 10.266, 10.783], [5.093, 6.725, 22.145], [8.366, 4.243, 19.365], [5.097, 0.438, 18.208], [8.686, 5.915, 18.22], [5.092, 2.841, 23.618], [6.838, 8.475, 19.567], [3.342, 4.137, 23.248], [1.498, 0.528, 18.328], [1.593, 2.841, 23.62], [6.844, 9.388, 23.246], [10.343, 0.358, 21.86], [6.842, 2.887, 21.664], [6.873, 9.894, 18.03], [5.095, 8.093, 23.616], [5.092, 0.033, 23.67], [1.639, 1.771, 19.981], [3.341, 2.886, 21.663], [1.628, 5.739, 18.275], [3.343, 9.387, 23.246], [8.583, 9.53, 19.803], [6.84, 4.137, 23.248], [10.321, 3.228, 19.502], [5.039, 1.754, 20.013], [3.341, 4.675, 17.954], [3.343, 0.359, 21.856], [6.876, 6.917, 18.319], [8.591, 6.723, 22.146], [10.346, 8.137, 21.659], [1.534, 9.576, 19.834], [8.53, 1.757, 19.948], [10.343, 9.385, 23.247], [1.625, 4.284, 19.761], [3.344, 5.61, 21.859], [1.302, 8.741, 15.934], [6.555, 2.032, 17.928], [1.592, 6.723, 22.144], [10.381, 1.875, 18.094], [10.391, 4.674, 18.015], [6.384, 4.738, 16.853], [8.593, 8.092, 23.617], [8.592, 0.034, 23.675], [6.741, 3.083, 19.611], [10.415, 7.19, 17.994], [3.206, 7.224, 17.907], [10.344, 2.885, 21.666], [8.622, 0.567, 18.208], [10.314, 8.486, 19.587], [3.388, 3.23, 19.517], [8.281, 1.191, 16.291], [5.094, 1.474, 22.145], [3.344, 8.136, 21.661], [1.592, 5.283, 23.671], [5.092, 5.283, 23.673], [4.99, 5.974, 18.071], [1.593, 1.473, 22.148], [8.594, 2.842, 23.621], [4.919, 6.992, 19.939], [5.214, 4.343, 19.52], [8.589, 5.283, 23.674], [6.841, 5.609, 21.858], [1.608, 6.976, 19.976], [6.846, 8.138, 21.66], [1.592, 8.091, 23.615], [6.845, 0.361, 21.858], [1.594, 0.032, 23.673], [3.277, 8.406, 19.589], [10.342, 4.137, 23.25], [3.346, 1.883, 17.982], [5.059, 9.518, 19.726], [8.761, 6.98, 20.008], [8.595, 1.474, 22.149], [10.34, 5.609, 21.86], [3.746, 8.756, 16.235], [8.625, 10.005, 15.126], [4.658, 0.101, 16.25], [1.396, 5.992, 15.89], [4.612, 3.702, 12.614], [3.306, 2.006, 15.926], [7.71, 8.432, 12.566], [1.696, 0.748, 16.095], [7.131, 2.8, 16.006], [1.621, 3.449, 12.164], [3.222, 9.772, 18.028], [8.27, 3.662, 14.591], [3.134, 0.227, 12.638], [10.385, 7.319, 15.95], [6.648, 6.134, 15.447], [5.176, 7.265, 16.309], [8.577, 6.395, 16.248], [0.343, 10.475, 13.865]]}, "structure_after_r2SCAN": {"cell_angstrom": [10.5, 10.5, 29.0], "elements": "O O O O O O Si O O O O O Si Si O O Si O O Si O O Si Si O O O Si O Si Si O O O O O Si O O O Si O O Si Si Si O Si Si Si Si Si O O Si Si O O O O O Si O O Si O O O O O O O Hf O Hf Hf O Hf Hf Hf O Hf O O O O O O O Hf Hf O Hf Hf O O O O Hf O O O Hf O O O O Hf O O O O O Hf O O O Hf Hf Hf O Hf O O O Hf Hf O O O O O O O O O O Hf Hf O O O Hf O Sc Ag O O O Sc O O Sc Ag O O Sc Sc Sc O O O", "tags": "110111010000111101000011111101010110011010100010111110011111100110000001211121212222122121212111212211212112111221112111122221221122122221211122111111111111111111", "positions_angstrom": [[9.048, 3.797, 11.97], [9.868, 9.944, 17.973], [5.738, 10.232, 6.438], [2.563, 5.425, 13.468], [2.118, 3.662, 15.413], [4.886, 1.802, 10.235], [6.43, 6.566, 7.666], [0.065, 4.667, 13.89], [1.25, 0.537, 7.551], [0.655, 1.933, 5.43], [3.642, 8.702, 6.876], [6.142, 5.999, 9.188], [4.484, 2.399, 13.574], [5.066, 6.762, 10.186], [10.094, 1.228, 9.184], [6.718, 10.408, 10.968], [0.728, 7.141, 8.067], [2.297, 1.923, 9.524], [9.621, 7.134, 5.52], [8.644, 1.46, 8.405], [10.139, 5.967, 7.824], [3.02, 0.403, 5.758], [4.14, 5.307, 12.887], [0.019, 0.388, 12.225], [5.229, 5.884, 13.868], [9.179, 1.191, 11.839], [8.548, 8.562, 10.132], [1.506, 4.936, 14.716], [0.461, 9.756, 5.325], [7.208, 8.864, 11.041], [0.999, 1.764, 8.587], [4.321, 5.944, 11.365], [2.16, 6.698, 7.414], [0.648, 7.513, 9.657], [6.89, 2.401, 11.842], [4.944, 6.432, 6.951], [1.363, 0.512, 5.934], [8.077, 2.442, 9.618], [0.164, 9.528, 11.354], [7.773, 0.113, 8.179], [3.598, 0.927, 9.728], [8.379, 9.39, 6.008], [3.015, 1.786, 13.835], [7.14, 9.61, 7.065], [4.124, 10.233, 6.815], [3.674, 7.267, 7.586], [5.02, 1.042, 12.734], [10.28, 2.947, 6.415], [10.074, 8.19, 10.672], [8.765, 7.387, 13.047], [1.138, 10.068, 15.008], [8.386, 2.492, 11.256], [8.22, 5.908, 13.413], [0.056, 8.493, 7.471], [9.87, 8.713, 6.018], [5.896, 1.239, 11.353], [2.542, 9.581, 14.271], [9.851, 7.123, 11.869], [5.115, 2.619, 15.018], [9.348, 8.152, 14.313], [1.352, 1.212, 11.951], [9.252, 5.818, 6.468], [8.962, 2.128, 6.953], [5.897, 8.007, 10.751], [8.964, 4.434, 13.521], [9.746, 4.379, 5.824], [3.961, 7.389, 9.182], [6.796, 8.162, 7.729], [7.65, 5.815, 6.873], [4.055, 0.388, 8.309], [0.745, 3.134, 7.731], [3.392, 10.248, 10.775], [4.656, 6.808, 22.139], [7.953, 4.321, 19.349], [4.7, 0.503, 18.236], [8.275, 5.988, 18.21], [4.655, 2.924, 23.613], [6.427, 8.529, 19.562], [2.905, 4.22, 23.243], [1.078, 0.594, 18.305], [1.156, 2.925, 23.615], [6.407, 9.471, 23.24], [9.906, 0.442, 21.854], [6.405, 2.971, 21.658], [6.452, 9.94, 18.036], [4.658, 8.177, 23.61], [4.655, 0.117, 23.665], [1.214, 1.848, 19.953], [2.903, 2.97, 21.658], [1.22, 5.796, 18.313], [2.906, 9.471, 23.24], [8.166, 9.609, 19.796], [6.403, 4.22, 23.242], [9.9, 3.286, 19.49], [4.624, 1.834, 19.998], [2.926, 4.741, 17.979], [2.906, 0.443, 21.851], [6.462, 6.992, 18.275], [8.153, 6.807, 22.14], [9.909, 8.221, 21.654], [1.108, 9.658, 19.821], [8.11, 1.836, 19.948], [9.906, 9.468, 23.242], [1.201, 4.352, 19.773], [2.907, 5.693, 21.853], [0.985, 8.792, 15.975], [6.198, 2.081, 17.912], [1.155, 6.807, 22.138], [9.949, 1.942, 18.076], [9.985, 4.739, 18.004], [6.06, 4.793, 16.859], [8.156, 8.176, 23.611], [8.155, 0.117, 23.67], [6.338, 3.15, 19.602], [10.026, 7.244, 17.993], [2.797, 7.296, 17.922], [9.906, 2.968, 21.66], [8.199, 0.613, 18.214], [9.899, 8.559, 19.579], [2.971, 3.292, 19.512], [7.898, 1.153, 16.261], [4.657, 1.557, 22.14], [2.907, 8.22, 21.656], [1.155, 5.366, 23.666], [4.655, 5.367, 23.667], [4.572, 6.032, 18.09], [1.155, 1.557, 22.142], [8.157, 2.926, 23.615], [4.513, 7.062, 19.93], [4.816, 4.409, 19.5], [8.152, 5.366, 23.669], [6.404, 5.693, 21.853], [1.183, 7.058, 19.983], [6.409, 8.221, 21.655], [1.155, 8.175, 23.609], [6.408, 0.445, 21.852], [1.156, 0.116, 23.668], [2.856, 8.488, 19.596], [9.904, 4.221, 23.244], [2.95, 1.958, 17.967], [4.646, 9.584, 19.742], [8.321, 7.064, 19.987], [8.157, 1.558, 22.143], [9.903, 5.693, 21.855], [3.325, 8.786, 16.277], [8.379, 10.006, 15.08], [4.26, 0.164, 16.266], [1.126, 6.022, 15.872], [4.371, 3.692, 12.624], [3.025, 1.982, 15.918], [7.616, 8.431, 12.549], [1.352, 0.796, 16.063], [6.863, 2.85, 16.0], [1.481, 3.383, 12.272], [2.821, 9.856, 18.05], [8.097, 3.62, 14.575], [2.968, 0.155, 12.638], [10.085, 7.325, 15.958], [6.283, 6.245, 15.518], [4.737, 7.297, 16.302], [8.222, 6.49, 16.227], [0.072, 10.507, 13.834]]}, "run_times": ["melt and quench of 2 cells with the learned potential PET-MAD, 64 runs (162 atoms): 1,986 to 4,595 s each on 4 vCPUs (AMD EPYC, Intel Xeon).", "r²SCAN relaxation, 125 runs (162 atoms): 136 to 668 s each on 16 vCPUs (AMD EPYC, Intel Xeon).", "HSE06 single point, 4 runs (162 atoms): 524 to 683 s each on 16 vCPUs (AMD EPYC)."]}